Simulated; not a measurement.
{"formula": "Cs5Bi2Te5", "space_group": "C2/m", "property": "relaxed structure and formation energy", "method": {"name": "r²SCAN+rVV10", "program": "our DFT code"}, "notes": ["The values with spin–orbit coupling rest on a further run, with no atom moved. All the others leave it out. In our tests on six compounds, our DFT code and VASP differed by 0.01 eV per atom on average in the coupling's effect on the formation energy.", "The hull is built from a list of measured and predicted phases of these elements, in the same method. Most of those were relaxed by a learned potential and then loosely by DFT, which in a few left the potential's cell as it was.", "Without spin–orbit coupling, which lowers free atoms of Tl, Pb, Bi and Po, the cohesive energy is too high.", "The states at the Fermi level are averaged over about 0.1 eV.", "A label such as Cs1 counts that element's sites, in the structure's order.", "The formation energy is relative to bcc Cs, rhombohedral Bi and trigonal Te.", "Our list of phases has no other structure of this formula, so none was compared."], "values": {"formation_energy_eV_per_atom": -0.882, "energy_above_hull_meV_per_atom": 78, "cohesive_energy_eV_per_atom": 2.67, "band_gap_eV": 0.0, "states_at_fermi_level_per_eV_per_atom": 0.07, "unenhanced_sommerfeld_coefficient_mJ_per_K2_per_mol_of_atoms": 0.18, "density_g_per_cm3": 4.97, "volume_Å3_per_atom": 47.87, "magnetic_order": "none", "formation_energy_with_spin_orbit_eV_per_atom": -0.871, "band_gap_with_spin_orbit_eV": 0.0, "states_at_fermi_level_with_spin_orbit_per_eV_per_atom": 0.1, "dimensions_of_bonding": 3, "is_polar": false, "nearest_neighbours_Å": {"Bi–Te": 2.9, "Cs–Te": 3.7}, "neighbours": {"Cs1": "6 Te (4 at 3.85 and 2 at 4.14 Å)", "Cs2": "5 Te (2 at 3.71, 1 at 3.91 and 2 at 4.11 Å) and 1 Cs at 4.01 Å", "Cs3": "5 Te (1 at 3.70, 2 at 3.77 and 2 at 3.97 Å) [distorted CsTe₅ square pyramid]", "Bi": "4 Te (1 at 2.90 and 3 at 3.12 Å) [BiTe₄ tetrahedron, angles 103 to 123°]", "Te1": "2 Bi at 3.12 Å (180° apart) and 4 Cs at 3.71 Å", "Te2": "2 Bi at 3.12 Å (123° apart) and 6 Cs at 3.91 to 4.14 Å", "Te3": "1 Bi at 2.90 Å and 5 Cs (1 at 3.70, 2 at 3.77 and 2 at 3.85 Å)"}, "lowest_mixture_of_other_formulas": [{"formula": "Cs3BiTe3", "space_group": "P2_13", "share_of_atoms": 0.972, "formation_energy_eV_per_atom": -0.988, "structure_is_by_analogy": true}, {"formula": "Bi", "share_of_atoms": 0.028}], "energy_above_that_mixture_meV_per_atom": 78}, "structure": {"cell": {"a": 15.077, "b": 5.486, "c": 14.459, "beta": 106.13}, "sites": [["Cs", "2a", 0, 0, 0], ["Cs", "4i", 0.171, 0, 0.5704], ["Cs", "4i", 0.2741, 0, 0.8577], ["Bi", "4i", 0.4632, 0, 0.7017], ["Te", "2d", 0, 0.5, 0.5], ["Te", "4i", 0.1334, 0, 0.2915], ["Te", "4i", 0.3902, 0, 0.1189]], "relaxed_in": "r²SCAN+rVV10", "before_relaxation": {"source": "a calculated one from the Alexandria database", "space_group": "C2/m", "cell": {"a": 16.338, "b": 5.466, "c": 14.379, "beta": 106.06}, "sites": [["Cs", "2a", 0, 0, 0], ["Cs", "4i", 0.1611, 0, 0.5654], ["Cs", "4i", 0.2666, 0, 0.8605], ["Bi", "4i", 0.4594, 0, 0.7039], ["Te", "2d", 0, 0.5, 0.5], ["Te", "4i", 0.1349, 0, 0.2874], ["Te", "4i", 0.3937, 0, 0.1234]]}}, "notes_on_the_results": {"notes": ["DFT reaches this structure both by itself and after a learned potential has taken the relaxation's first steps. No distortion of lower symmetry was looked for, except any that an order of spins or orbitals brings, so the crystal may be unstable against one.", "Through its 4 Te, Bi shares corners with 3 Bi (Bi–Te–Bi 123 to 180°). That count leaves out Cs.", "No moments survive from a start with parallel spins."], "on_the_method": {"known_error": "On compounds with a large volume per atom in our tests, it missed measured formation enthalpies by 0.06 eV per atom and volumes by 1.7% on average. Its competing phases and elements may have used any of our builds. Put on one zero, their energies agreed within 0.13 meV per atom in nine of ten, but about one magnetic run in fifty ended in another state."}}, "run_times": {"relaxation_and_ground_state": ["The learned potential PET-MAD, first guess at the structure, which DFT may not use (12 atoms): 12 s on 4 vCPUs (Intel Xeon).", "Our DFT code, r²SCAN+rVV10 single point, 4 runs (12 atoms): from 10 s to 21 s (both of those: 25 k-points, spin-polarised) on 16 vCPUs (Intel Xeon), summing to 62 s.", "Our DFT code, r²SCAN+rVV10 relaxation, 5 runs (12 atoms): from 5 s (30 k-points, 2 steps) to 56 s (80 k-points, 10 steps) on 16 vCPUs, summing to 1.9 min.", "Our DFT code, r²SCAN+rVV10 single point with band energies (12 atoms, 96 k-points, bands at 132 k-points): 41 s on 16 vCPUs (Intel Xeon).", "Our DFT code, r²SCAN+rVV10 single point with density of states (12 atoms, 36 k-points, 288-point k-mesh for the density of states): 9 s on 16 vCPUs (AMD EPYC).", "Our DFT code, r²SCAN+rVV10+SOC single point with density of states (12 atoms, 36 k-points, 288-point k-mesh for the density of states): 97 s on 16 vCPUs (Intel Xeon).", "Together these used 87 vCPU-minutes."]}}